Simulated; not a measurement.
{"material": "amorphous SiO₂/largely crystalline HfO₂ with an oxide layer of 75% Tb and 25% P", "family": "dipole layers between amorphous silica and largely crystalline hafnia", "design": {"dopant": "Tb", "codopant": "P", "share": 25}, "added_cations_1e14_per_cm2": {"P": 1.81, "Tb": 5.44}, "method": "Learned potentials made this structure. NEP89 quenched the two films, and PET-MAD relaxed them, and then, with every mass set to 25 u, melted the middle of the stack at 5000 K, held it at 3200 K for 4.5 ps, cooled it to 1400 K in 9 ps and then to 100 K, and relaxed it. r²SCAN in our DFT code at 500 eV (PAW, Γ point, dipole correction) then relaxed it for up to 12 steps, towards 0.12 eV/Å. Atoms tagged 0 stayed where the potentials put them, and those tagged 2 moved as one body. The undoped stacks' and crystalline oxides' values were calculated beforehand in our DFT code, with the same PAW files. A threshold shift is the vacuum step of a blank, which is the same stack with a layer of HfO₂, less this stack's. The learned potential is poor for open 4f shells, so it melted Y in place of Tb, and only the DFT relaxation tells the two apart. There Tb is trivalent, with its 4f electrons held in the core, so their levels are left out of the gap. In trials with P alone, no chain of bonds joined the silica to the hafnia in 3 of 16 cells. The shift of such a cell is that of two separate faces with the oxide between them, and not of a bonded gate stack.", "check_against_measurements": "This method missed its check: for six elements, differences between mean shifts were 0.32 V off, where 0.25 was allowed and predicting no change gives 0.44. That supports a large change's direction, and not its size. The other quantities are unchecked. No measured shift was compared for P. No measured shift was compared for Tb.", "limits": "There is no silicon channel, gate metal or fixed charge, and the layer was put at the interface by hand. The potentials have no explicit long-range electrostatics. PET-MAD's energies favour large dipoles more than r²SCAN's do, so it probably exaggerates differences between layers. The slab's free faces can set its gap. The melt's height is fixed by an assumed volume for each oxide, which the added thickness mostly repeats.", "note": "This is one small glass. Its step scatters from glass to glass by 0.6 to 1.2 V, depending on the layer, so only the mean of many is a prediction. A state's shares are as our DFT code divides it among the atoms, and another division would give other shares.", "caution": "Some of these results are doubtful; see the notes after them.", "zero_of_the_shifts": "The blank only adds HfO₂ to HfO₂, which should shift nothing, yet its vacuum step lies 0.26 ± 0.05 V from that of the stack with no layer, for an unknown cause. So the zero of these shifts is unsure by about that much, and those from the blank were mostly more negative than the measured ones.", "threshold_shift_of_all_cells_V": {"mean": -0.314, "standard_error": 0.079, "cells": 126, "mean_from_the_stack_with_no_layer": -0.048}, "r2SCAN": {"vacuum_step_hafnia_less_silica_eV": -1.756, "slab_gap_eV": 4.065, "highest_filled_state_shares": {"O": 0.94, "Si": 0.01, "Hf": 0.0, "P": 0.0, "Tb": 0.05}, "lowest_empty_state_shares": {"O": 0.41, "Si": 0.0, "Hf": 0.57, "P": 0.0, "Tb": 0.02}, "threshold_shift_V": 0.294, "largest_force_left_eV_per_angstrom": 0.058, "dopants": {"P": {"effective_coordination_number": 3.94, "oxygen_bond_angstrom": 1.545, "share_of_its_oxygens_on_Si": 0.12, "share_of_its_oxygens_on_Hf": 0.38}, "Tb": {"effective_coordination_number": 4.45, "oxygen_bond_angstrom": 2.225, "share_of_its_oxygens_on_Si": 0.33, "share_of_its_oxygens_on_Hf": 0.46}}, "Si_O_Si_bridges": 44, "oxygens_on_one_Si": 8, "O_O_bonds": 0}, "structure_from_the_learned_potentials": {"cell_angstrom": [10.5, 10.5, 30.0], "elements": "O Si O O O O O O O O O O O Si Si Si O O Si Si O O O O Si Si O Si Si O Si O Si O O O O Si O Si Si O O O Si O O O O O Si O O O O O O O Si O Si O Si O O Si Si Si Si O O O Hf O O Hf Hf O O O O O O O O O O O O Hf O O O Hf O Hf O O O O O O Hf O Hf O O Hf Hf Hf O O Hf O O O Hf Hf O O O O Hf O Hf Hf O Hf O Hf O Hf O O Hf Hf O O O Hf O O O Hf P O O Tb O O O O O O Tb Tb O O O O Tb P Tb O O Tb", "tags": "0110011100010000110011011111000110010011100000101001011000011110001100111112112222211121222111121121222111221121222211221121212211222112221112121111111111111111111111", "positions_angstrom": [[9.02, 7.674, 6.299], [6.266, 10.224, 11.782], [3.172, 7.71, 11.128], [6.569, 7.898, 8.908], [5.704, 0.952, 7.95], [3.469, 8.107, 13.898], [8.83, 7.694, 13.445], [2.792, 1.683, 9.88], [7.184, 9.766, 6.361], [5.627, 4.313, 5.732], [6.888, 3.154, 7.617], [1.194, 4.043, 12.058], [9.786, 10.264, 6.258], [10.114, 6.482, 6.637], [3.222, 9.884, 6.579], [6.782, 3.162, 5.989], [3.697, 6.354, 15.782], [4.725, 6.006, 13.248], [4.653, 4.762, 6.998], [9.652, 3.538, 6.273], [5.722, 6.081, 10.67], [0.913, 6.538, 10.902], [3.261, 10.345, 8.131], [5.802, 2.709, 9.989], [8.555, 6.1, 13.603], [2.404, 6.604, 10.171], [1.526, 9.902, 10.311], [8.807, 8.83, 12.298], [9.175, 4.836, 8.895], [6.327, 1.685, 5.498], [5.993, 0.391, 6.426], [5.011, 9.252, 12.087], [1.084, 10.356, 11.815], [0.166, 2.249, 6.132], [3.303, 5.57, 6.574], [2.002, 0.86, 15.835], [5.41, 5.811, 7.964], [2.508, 6.942, 6.991], [2.409, 9.874, 12.642], [5.786, 5.448, 12.161], [7.672, 8.894, 9.571], [2.224, 7.022, 8.583], [3.272, 8.268, 6.498], [9.987, 6.098, 8.229], [8.67, 9.215, 6.789], [1.891, 0.118, 5.957], [8.464, 8.203, 10.826], [4.352, 3.371, 7.835], [6.807, 10.109, 10.239], [10.084, 5.055, 5.826], [0.534, 0.724, 6.661], [9.86, 4.459, 10.303], [1.067, 7.062, 6.279], [5.73, 1.226, 12.083], [9.748, 5.331, 12.759], [8.748, 9.251, 8.411], [8.274, 3.358, 5.417], [9.363, 3.619, 7.856], [5.638, 2.512, 8.423], [5.403, 3.83, 12.133], [3.499, 8.716, 12.357], [7.237, 5.69, 12.764], [0.243, 5.194, 11.462], [4.597, 10.316, 5.858], [0.81, 0.624, 8.29], [6.348, 6.304, 9.164], [6.381, 2.613, 11.517], [4.457, 6.972, 14.523], [2.168, 0.381, 9.18], [7.698, 5.417, 9.159], [7.916, 2.728, 11.796], [3.064, 5.146, 10.279], [0.08, 7.137, 18.323], [10.247, 9.538, 12.282], [8.99, 8.725, 18.865], [2.011, 0.8, 24.15], [1.991, 10.244, 20.418], [7.254, 6.127, 20.67], [3.76, 7.199, 24.582], [3.76, 10.006, 24.523], [7.259, 10.008, 24.53], [7.262, 1.949, 24.581], [3.761, 4.757, 24.528], [3.793, 0.898, 20.705], [5.542, 1.171, 18.886], [3.73, 6.184, 20.754], [9.001, 4.803, 22.574], [0.3, 8.689, 16.905], [9.01, 7.524, 22.766], [9.01, 0.802, 24.152], [5.509, 10.051, 22.569], [7.326, 0.899, 20.734], [2.529, 9.182, 18.675], [5.534, 10.325, 20.494], [0.326, 8.98, 20.862], [2.011, 6.051, 24.155], [7.071, 8.163, 17.121], [7.333, 8.849, 20.888], [9.0, 10.052, 22.568], [7.307, 3.61, 20.873], [7.258, 4.759, 24.536], [5.51, 4.803, 22.573], [5.512, 0.802, 24.154], [0.195, 6.186, 20.242], [5.487, 5.006, 20.43], [3.68, 8.888, 20.964], [3.76, 1.947, 24.58], [0.261, 3.388, 23.054], [0.354, 2.441, 19.256], [1.959, 5.189, 20.498], [2.008, 4.799, 22.572], [8.74, 6.202, 18.591], [3.762, 8.637, 23.051], [2.011, 2.272, 22.763], [5.511, 7.524, 22.769], [2.008, 10.048, 22.567], [3.857, 7.683, 19.353], [8.959, 5.009, 20.343], [0.258, 10.006, 24.52], [0.262, 7.199, 24.58], [0.122, 0.959, 20.57], [8.75, 0.882, 18.549], [0.261, 8.636, 23.05], [0.432, 5.69, 16.985], [7.261, 3.392, 23.057], [9.068, 10.112, 20.427], [7.262, 7.2, 24.583], [3.761, 3.388, 23.054], [0.216, 3.711, 20.884], [7.234, 2.277, 19.304], [0.262, 1.948, 24.579], [9.009, 6.053, 24.158], [5.513, 2.274, 22.768], [5.428, 6.402, 18.88], [7.171, 7.572, 19.202], [5.512, 6.052, 24.158], [9.011, 2.276, 22.766], [0.26, 4.757, 24.525], [5.573, 3.631, 18.941], [3.817, 2.353, 19.243], [3.797, 3.631, 20.879], [2.011, 7.522, 22.765], [2.006, 3.872, 19.012], [7.26, 8.641, 23.054], [6.1, 8.799, 16.062], [7.588, 9.858, 12.666], [8.549, 5.611, 15.101], [2.426, 9.349, 16.514], [0.595, 2.471, 17.174], [3.21, 2.683, 17.129], [5.518, 8.89, 19.133], [5.899, 7.698, 14.937], [6.951, 9.978, 15.609], [2.222, 6.562, 18.658], [9.818, 2.764, 12.886], [8.811, 9.818, 16.956], [1.8, 3.458, 15.314], [9.343, 2.664, 14.899], [0.832, 1.396, 12.109], [4.679, 9.132, 16.523], [2.496, 5.023, 16.957], [1.914, 2.304, 16.31], [9.449, 4.138, 16.355], [2.028, 1.274, 19.029], [8.984, 3.517, 18.793], [3.012, 3.251, 11.212]]}, "structure_after_r2SCAN": {"cell_angstrom": [10.5, 10.5, 30.0], "elements": "O Si O O O O O O O O O O O Si Si Si O O Si Si O O O O Si Si O Si Si O Si O Si O O O O Si O Si Si O O O Si O O O O O Si O O O O O O O Si O Si O Si O O Si Si Si Si O O O Hf O O Hf Hf O O O O O O O O O O O O Hf O O O Hf O Hf O O O O O O Hf O Hf O O Hf Hf Hf O O Hf O O O Hf Hf O O O O Hf O Hf Hf O Hf O Hf O Hf O O Hf Hf O O O Hf O O O Hf P O O Tb O O O O O O Tb Tb O O O O Tb P Tb O O Tb", "tags": "0110011100010000110011011111000110010011100000101001011000011110001100111112112222211121222111121121222111221121222211221121212211222112221112121111111111111111111111", "positions_angstrom": [[9.02, 7.674, 6.299], [6.354, 10.199, 11.757], [3.286, 7.642, 11.071], [6.569, 7.898, 8.908], [5.704, 0.952, 7.95], [3.628, 8.025, 13.834], [8.861, 7.697, 13.439], [2.797, 1.664, 9.898], [7.184, 9.766, 6.361], [5.627, 4.313, 5.732], [6.888, 3.154, 7.617], [1.205, 4.031, 12.012], [9.786, 10.264, 6.258], [10.114, 6.482, 6.637], [3.222, 9.884, 6.579], [6.782, 3.162, 5.989], [3.954, 6.35, 15.728], [4.74, 5.859, 13.159], [4.653, 4.762, 6.998], [9.652, 3.538, 6.273], [5.713, 6.042, 10.644], [0.977, 6.546, 10.898], [3.261, 10.345, 8.131], [5.74, 2.662, 9.99], [8.59, 6.089, 13.554], [2.454, 6.551, 10.143], [1.566, 9.835, 10.27], [8.886, 8.805, 12.26], [9.175, 4.836, 8.895], [6.327, 1.685, 5.498], [5.993, 0.391, 6.426], [5.144, 9.17, 12.062], [1.183, 10.271, 11.786], [0.166, 2.249, 6.132], [3.303, 5.57, 6.574], [2.39, 0.426, 15.275], [5.41, 5.811, 7.964], [2.508, 6.942, 6.991], [2.518, 9.772, 12.584], [5.855, 5.364, 12.096], [7.69, 8.876, 9.561], [2.224, 7.022, 8.583], [3.272, 8.268, 6.498], [9.987, 6.098, 8.229], [8.67, 9.215, 6.789], [1.891, 0.118, 5.957], [8.506, 8.177, 10.802], [4.352, 3.371, 7.835], [6.852, 10.112, 10.207], [10.084, 5.055, 5.826], [0.534, 0.724, 6.661], [9.87, 4.476, 10.303], [1.067, 7.062, 6.279], [5.777, 1.174, 12.092], [9.813, 5.375, 12.733], [8.748, 9.251, 8.411], [8.274, 3.358, 5.417], [9.363, 3.619, 7.856], [5.638, 2.512, 8.423], [5.494, 3.759, 12.132], [3.624, 8.649, 12.277], [7.303, 5.669, 12.666], [0.284, 5.212, 11.438], [4.597, 10.316, 5.858], [0.81, 0.624, 8.29], [6.348, 6.304, 9.164], [6.405, 2.542, 11.466], [4.661, 6.876, 14.394], [2.168, 0.381, 9.18], [7.698, 5.417, 9.159], [7.95, 2.655, 11.605], [3.077, 5.08, 10.271], [0.605, 6.72, 17.914], [10.354, 9.458, 12.295], [9.479, 8.2, 18.335], [2.531, 0.224, 23.587], [2.49, 9.69, 19.841], [7.758, 5.561, 20.129], [4.28, 6.623, 24.019], [4.28, 9.43, 23.96], [7.779, 9.432, 23.967], [7.782, 1.373, 24.018], [4.281, 4.18, 23.965], [4.265, 0.345, 20.099], [6.06, 0.61, 18.341], [4.257, 5.613, 20.217], [9.52, 4.227, 22.011], [0.765, 8.208, 16.426], [9.529, 6.948, 22.204], [9.53, 0.226, 23.59], [6.029, 9.475, 22.006], [7.845, 0.33, 20.164], [2.929, 8.536, 18.184], [6.019, 9.778, 19.945], [0.826, 8.393, 20.282], [2.531, 5.475, 23.592], [7.489, 7.839, 16.663], [7.858, 8.287, 20.343], [9.519, 9.476, 22.006], [7.802, 3.03, 20.326], [7.778, 4.182, 23.973], [6.029, 4.226, 22.01], [6.032, 0.225, 23.591], [0.665, 5.62, 19.784], [5.994, 4.433, 19.866], [4.181, 8.327, 20.412], [4.28, 1.371, 24.017], [0.781, 2.811, 22.492], [0.868, 1.886, 18.626], [2.461, 4.621, 19.955], [2.528, 4.222, 22.009], [9.261, 5.688, 18.067], [4.282, 8.06, 22.489], [2.531, 1.696, 22.2], [6.031, 6.948, 22.206], [2.528, 9.471, 22.004], [4.337, 7.098, 18.812], [9.469, 4.456, 19.837], [0.778, 9.43, 23.957], [0.781, 6.623, 24.017], [0.668, 0.397, 19.982], [9.354, 0.388, 18.015], [0.781, 8.06, 22.488], [0.878, 5.319, 16.481], [7.78, 2.816, 22.494], [9.592, 9.582, 19.88], [7.782, 6.624, 24.02], [4.281, 2.812, 22.491], [0.749, 3.114, 20.307], [7.747, 1.717, 18.751], [0.782, 1.371, 24.016], [9.529, 5.477, 23.595], [6.033, 1.698, 22.206], [5.945, 5.836, 18.327], [7.662, 7.028, 18.681], [6.032, 5.476, 23.595], [9.531, 1.7, 22.203], [0.779, 4.181, 23.963], [6.1, 3.072, 18.364], [4.322, 1.799, 18.634], [4.322, 3.054, 20.306], [2.53, 6.945, 22.202], [2.548, 3.31, 18.465], [7.78, 8.065, 22.492], [6.488, 8.604, 15.729], [7.716, 9.891, 12.592], [8.554, 5.582, 15.041], [2.832, 8.924, 16.001], [1.194, 2.247, 16.546], [3.756, 2.184, 16.537], [5.998, 8.31, 18.652], [6.159, 7.543, 14.581], [7.348, 9.765, 15.286], [2.653, 5.962, 18.25], [9.876, 2.684, 12.642], [9.311, 9.317, 16.415], [2.522, 2.97, 14.604], [9.475, 2.6, 14.653], [0.963, 1.315, 12.06], [5.109, 8.967, 16.245], [2.866, 4.529, 16.448], [2.467, 1.884, 15.675], [9.6, 4.051, 16.136], [2.521, 0.684, 18.362], [9.479, 3.006, 18.287], [3.051, 3.185, 11.305]]}, "notes_on_the_results": {"known_limit": "Where our DFT code holds a lanthanide's 4f shell in the core, it uses pslibrary's PAW files with an added f projector. That projector was set by agreement with VASP, so a repeat in VASP isn't wholly independent. "}, "run_times": ["melt and quench of 2 cells with the learned potential PET-MAD, 64 runs (166 atoms): 2,420 to 5,360 s each on 4 vCPUs (AMD EPYC, Intel Xeon).", "r²SCAN relaxation in our DFT code, 128 runs (166 atoms): 146 to 1,028 s each on 16 vCPUs (AMD EPYC, Intel Xeon).", "HSE06 single point in our DFT code, 4 runs (166 atoms): 544 to 955 s each on 16 vCPUs (AMD EPYC, Intel Xeon)."]}